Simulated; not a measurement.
{"formula": "CaY3Zn2", "space_group": "P4/mmm", "property": "relaxed structure and formation energy", "method": {"name": "r²SCAN", "program": "dft", "known_error": "On alloys and other crystals with few anions or none in our tests, it missed measured formation enthalpies by 0.05 eV per atom and volumes by 1.5% on average. Its competing phases and elements may have used any of our builds. Put on one zero, their energies agreed within 0.13 meV per atom in nine of ten, but about one magnetic run in fifty ended in another state."}, "notes": ["A learned potential took the relaxation's first steps, and DFT finished it. No distortion of lower symmetry was looked for, except any that an order of spins or orbitals brings, so the crystal may be unstable against one.", "The hull is built from a list of measured and predicted phases of these elements, in the same method. Most of those were relaxed by a learned potential and then loosely by DFT, which in a few left the potential's cell as it was.", "In our tests the cohesive energies of 22 transition metals missed by 0.4 eV per atom on average, and a compound carries its elements' errors in proportion.", "The states at the Fermi level are averaged over about 0.1 eV.", "A label such as Y1 counts that element's sites, in the structure's order.", "The formation energy is relative to fcc Ca, hcp Y (ferromagnetic in r²SCAN, unlike the real metal; the moments lower that metal by about 40 meV per Y atom) and hcp Zn.", "Our list of phases has no other structure of this formula, so none was compared."], "caution": "Some of these results are doubtful; see the notes after them.", "structure": {"cell": {"a": 3.596, "c": 12.769}, "sites": [["Ca", "1a", 0, 0, 0], ["Y", "1d", 0.5, 0.5, 0.5], ["Y", "2h", 0.5, 0.5, 0.2287], ["Zn", "2g", 0, 0, 0.3622]], "relaxed_in": "r²SCAN", "before_relaxation": {"source": "a calculated one from the Alexandria database", "space_group": "P4/mmm", "cell": {"a": 3.632, "c": 12.518}, "sites": [["Ca", "1a", 0, 0, 0], ["Y", "1d", 0.5, 0.5, 0.5], ["Y", "2h", 0.5, 0.5, 0.225], ["Zn", "2g", 0, 0, 0.3579]]}}, "values": {"formation_energy_eV_per_atom": -0.214, "energy_above_hull_meV_per_atom": 51, "cohesive_energy_eV_per_atom": 3.11, "band_gap_eV": 0.0, "states_at_fermi_level_per_eV_per_atom": 0.96, "unenhanced_sommerfeld_coefficient_mJ_per_K2_per_mol_of_atoms": 2.25, "density_g_per_cm3": 4.4, "volume_Å3_per_atom": 27.52, "magnetic_order": "ferromagnetic", "kind_of_order_is_decided_in_this_method": false, "net_moment_μB_per_formula_unit": 1.16, "dimensions_of_bonding": 3, "is_polar": false, "nearest_neighbours_Å": {"Y–Zn": 3.06, "Ca–Ca": 3.6}, "neighbours": {"Ca": "4 Ca at 3.60 Å and 8 Y at 3.87 Å [cuboctahedron]", "Y1": "8 Zn at 3.09 Å and 6 Y (2 at 3.46 and 4 at 3.60 Å)", "Y2": "4 Zn at 3.06 Å, 5 Y (1 at 3.46 and 4 at 3.60 Å) and 4 Ca at 3.87 Å", "Zn": "8 Y (4 at 3.06 and 4 at 3.09 Å)"}, "shortest_distances_of_other_pairs_Å": {"Zn–Zn": 3.52}, "lowest_mixture_of_other_formulas": [{"formula": "Y2Zn", "space_group": "Pnma", "share_of_atoms": 0.5, "formation_energy_eV_per_atom": -0.273, "structure_is_from": "OQMD"}, {"formula": "YZn", "space_group": "Pm-3m", "share_of_atoms": 0.333, "formation_energy_eV_per_atom": -0.385, "structure_is_from": "the Materials Project"}, {"formula": "Ca", "share_of_atoms": 0.167}], "energy_above_that_mixture_meV_per_atom": 51}, "notes_on_the_results": {"notes": ["The magnetic order is undecided, since a rougher run with opposed spins, which are slight within the atomic spheres, ended near or below parallel spins and wasn't followed up. DFT often gives a metal weak moments that the real one lacks, so this one's may not be real."]}, "run_times": {"relaxation_and_ground_state": ["The learned potential PET-MAD, first guess at the structure, which DFT may not use (6 atoms): 12 s on 4 vCPUs (AMD EPYC).", "r²SCAN single point, 10 runs: from 7 s (6 atoms, 256 k-points, light settings) to 52 s (6 atoms, 256 k-points, spin-polarised, light settings) on 4 vCPUs (AMD EPYC), summing to 3.9 min.", "r²SCAN single point, 2 runs (12 atoms, spin-polarised): 13 s (128 k-points, light settings) and 29 s (256 k-points) on 16 vCPUs (AMD EPYC).", "r²SCAN relaxation (6 atoms, 256 k-points, spin-polarised, 4 steps): 20 s on 16 vCPUs (AMD EPYC).", "r²SCAN single point with band energies (6 atoms, 512 k-points, bands at 149 k-points, spin-polarised): 16 s on 16 vCPUs (AMD EPYC).", "Together these used 37 vCPU-minutes."]}}